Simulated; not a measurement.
{"formula": "LaFe4Sb12", "space_group": "Im-3", "property": "relaxed structure and ground state", "method": {"name": "LDA", "program": "dft", "in_general": "The crystal is relaxed with density functional theory in a plane-wave PAW code, using LDA, the local density approximation, with spin. DFT starts from a learned potential's guess (PET-MAD or PET-OMat) where that lies near the starting structure, and from the starting structure too where the guess goes far. A few collinear magnetic orders are tried wherever a moment survives, and the relaxation keeps the starting symmetry unless such an order lowers it. All this is at 0 K, for perfectly ordered crystals, without zero-point energy, spin–orbit coupling, a Hubbard U or long-range dispersion forces.", "caveats": ["Its PAW files were made for PBE, and in tests two programs' LDA formation energies typically differed by 0.01 eV per atom, and by 0.02 in oxides."]}, "values": {"volume_Å3_per_atom": 21.3, "density_g_per_cm3": 8.36, "formation_energy_eV_per_atom": -0.285, "band_gap_eV": 0.0, "magnetic_order": "none"}, "structure": {"cell": {"a": 8.981}, "sites": [["La", "2a", 0, 0, 0], ["Fe", "8c", 0.25, 0.25, 0.25], ["Sb", "24g", 0, 0.1639, 0.3351]], "relaxed_in": "LDA", "starting_structure": "a calculated one from the Materials Project", "before_relaxation": {"space_group": "Im-3", "cell": {"a": 9.139}, "sites": [["La", "2a", 0, 0, 0], ["Fe", "8c", 0.25, 0.25, 0.25], ["Sb", "24g", 0, 0.1626, 0.3357]]}}, "notes_on_the_results": {"notes": ["Relaxed LaFe₄Sb₁₂: space group Im-3, 17 atoms in the primitive cell, 21.30 Å³ per atom, 8.36 g/cm³", "Neighbours: La has 12 Sb at 3.35 Å [icosahedron]. Fe has 6 Sb at 2.49 Å [octahedron, angles 85 to 95°]. Sb has 2 Fe at 2.49 Å (128° apart), 2 Sb at 2.94 and 2.96 Å and 1 La at 3.35 Å. The shortest La–Fe distance is 3.89 Å.", "Formation energy: −0.285 eV per atom, from double hcp La (space group P6_3/mmc), hcp Fe (space group P6_3/mmc; LDA puts this form 160 meV per atom lower than bcc Fe) and rhombohedral Sb (space group R-3m).", "Magnetism: no moments. No lower state came from starting with parallel or opposed spins. The first, coarse run had moments, which died in the relaxation.", "Band gap (LDA): none, so it is a metal. Its Fermi level lies about 0.2 eV below a gap of about 0.8 eV, with 1 hole between them for every 17 atoms. The density of states at the Fermi level, averaged over about 0.1 eV, is 0.80 per eV per atom."]}, "run_times": {"this_calculation": ["LDA single point, 7 runs (17 atoms): from 6 s (5×5×5 k-mesh, light settings) to 12 s (108 k-points, spin-polarised, light settings) on 4 vCPUs (AMD EPYC), summing to 67 s.", "LDA single point, 2 runs (34 atoms, 54 k-points, spin-polarised, light settings): 13 to 19 s each on 16 vCPUs.", "LDA relaxation, 2 runs (17 atoms, 5×5×5 k-mesh, spin-polarised, 5 steps): 23 to 62 s each on 16 vCPUs.", "LDA single point, 2 runs (17 atoms, 5×5×5 k-mesh, spin-polarised, light settings): 33 s to 3.5 min each on 16 vCPUs (AMD EPYC).", "LDA single point with band energies (17 atoms, 5×5×5 k-mesh, bands at 59 k-points): 8 s on 16 vCPUs (AMD EPYC).", "Together these used 1.7 vCPU-hours."]}}